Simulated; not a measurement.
{"formula": "NiPd3As2", "space_group": "Ibam", "property": "band gap", "method": {"name": "HSE06, without phonons or spin–orbit coupling", "program": "dft", "known_error": "In our tests HSE06 closed several narrow gaps, of up to 0.3 eV, and an optical one of 0.75 eV. A zero can also be false where the real crystal has a lower symmetry."}, "structure": {"cell": {"a": 5.807, "b": 12.078, "c": 5.24}, "sites": [["Ni", "4a", 0, 0, 0.25], ["Pd", "4b", 0.5, 0, 0.25], ["Pd", "8j", 0.2164, 0.178, 0], ["As", "8j", 0.2252, 0.8772, 0]], "relaxed_in": "r²SCAN", "starting_structure": "a calculated one from the Alexandria database"}, "values": {"band_gap_eV": 0.0}, "ground_state": {"method": "r²SCAN", "program": "dft", "energy_above_hull_meV_per_atom": 61, "band_gap_eV": 0.0, "magnetic_order": "none"}, "run_times": {"this_property": ["HSE06 single point with band energies (12 atoms, 75 k-points, bands at 11 k-points): 28 s on 16 vCPUs (AMD EPYC)."]}}